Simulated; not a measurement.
{"formula": "NbSe3", "space_group": "P2_1/m", "property": "the elastic constants, and the bulk, shear and Young's moduli, in HSE06+D3", "method": {"name": "small strains in HSE06, starting from the crystal as relaxed in HSE06+D3", "program": "dft", "run_in": "HSE06+D3", "by_quantity": ["bulk modulus: HSE06+D3, Hill's mean"], "in_general": "The crystal is relaxed in HSE06, with D3 dispersion if its ground state is in HSE06+D3 or has layers, chains or molecules, and strained slightly along each independent direction, in its magnetic order. Each cell's atoms are relaxed on a coarse k-mesh, and r²SCAN's change of stress on a fine one corrects for that, except in magnetic, correlated or nearly gapless insulators. The moduli are Hill's means at 0 K. The DFT code relaxes the crystal and each strained cell's atoms, and gives the stresses. Our own scripts combine them and fit the constants.", "caveats": ["Those differ slightly, which adds to the error of any difference between the runs, and can by itself fail a check."]}, "caution": "Some of these results are doubtful; see the notes after them.", "values": {"bulk_modulus_in_HSE06+D3_in_GPa": 60, "shear_modulus_in_HSE06+D3_in_GPa": 39, "Young's_modulus_in_HSE06+D3_in_GPa": 96}, "structure": {"cell": {"a": 9.764, "b": 3.43, "c": 15.131, "beta": 107.82}, "sites": [["Nb", "2e", 0.0384, 0.25, 0.3812], ["Nb", "2e", 0.3297, 0.25, 0.0383], ["Nb", "2e", 0.3909, 0.25, 0.7059], ["Se", "2e", 0.1257, 0.25, 0.5675], ["Se", "2e", 0.3987, 0.25, 0.2256], ["Se", "2e", 0.4618, 0.25, 0.9043], ["Se", "2e", 0.5753, 0.25, 0.4157], ["Se", "2e", 0.7476, 0.25, 0.5863], ["Se", "2e", 0.7786, 0.25, 0.2507], ["Se", "2e", 0.8341, 0.25, 0.0781], ["Se", "2e", 0.848, 0.25, 0.9253], ["Se", "2e", 0.9337, 0.25, 0.7412]], "relaxed_in": "HSE06+D3", "starting_structure": "a measured one from the Crystallography Open Database"}, "notes_on_the_results": {"notes": ["The DFT code strained the relaxed crystal in HSE06+D3. Its largest moment is 0.07 μB. Its stresses are corrected for a coarse k-mesh by runs of r²SCAN+rVV10. r²SCAN has next to no gap there, so that correction is rough.", "Elastic constants in GPa (atoms relaxed under strains of about 2%, x along a and y in the plane of a and b): C₁₁ = 84.9, C₁₂ = 23.7, C₁₃ = 34.5, C₂₂ = 190, C₂₃ = 26.2, C₃₃ = 128, C₄₄ = 42.2, C₅₅ = 37.1, C₆₆ = 31.5, C₁₅ = 2.8, C₂₅ = 5.8, C₃₅ = 19.0, C₄₆ = 16.6.", "A polycrystal, by Hill's mean: bulk modulus 60.1 GPa, shear modulus 38.9 GPa, Young's modulus 96.1 GPa, Poisson's ratio 0.23.", "A strain moves atoms by up to 0.13 Å, so a constant may depend on the strain's size.", "With 18 k-points on the coarse mesh in place of 15, the bulk and shear moduli are 60.0 and 38.7 GPa, and single strains' stiffnesses move by up to 2%.", "Held at the hybrid's lattice and not its own, and with its atoms relaxed, r²SCAN+rVV10 gives a bulk modulus of 81.1 GPa and a shear modulus of 41.7 GPa."], "on_the_method": {"caveats": ["The DFT code strained the relaxed crystal in HSE06+D3. Its largest moment is 0.07 μB. Its stresses are corrected for a coarse k-mesh by runs of r²SCAN+rVV10.", "r²SCAN has next to no gap there, so that correction is rough.", "With 18 k-points on the coarse mesh in place of 15, the bulk and shear moduli are 60.0 and 38.7 GPa, and single strains' stiffnesses move by up to 2%."]}}, "run_times": {"this_calculation": ["r²SCAN+rVV10 relaxation in a fixed cell for the elastic constants, 18 runs (24 atoms, 195 k-points, spin-polarised): from 8.0 min to 24 min (both of those: 8 steps) on 16 vCPUs, summing to 4.4 h.", "HSE06+D3 relaxation in a fixed cell for the elastic constants, 18 runs (24 atoms, 15 k-points, spin-polarised): from 14 min (7 steps) to 70 min (8 steps) on 32 vCPUs, summing to 8.8 h.", "r²SCAN+rVV10 single point for the elastic constants, 13 runs (24 atoms): from 10 s (15 k-points) to 29 s (18 k-points) on 4 vCPUs, summing to 4.3 min.", "r²SCAN+rVV10 single point for the elastic constants, 4 runs (24 atoms, 18 k-points): 8 to 30 s each on 16 vCPUs, summing to 58 s.", "r²SCAN+rVV10 single point for the elastic constants, 9 runs (24 atoms, 195 k-points): 36 s to 2.4 min each on 16 vCPUs, summing to 9.6 min.", "HSE06+D3 single point for the elastic constants, 4 runs (24 atoms, 18 k-points): 1.7 to 6.3 min each on 32 vCPUs, summing to 16 min.", "HSE06+D3 single point for the elastic constants, 4 runs (24 atoms, 18 k-points): 3.4 to 7.9 min each on 16 vCPUs (AMD EPYC), summing to 21 min.", "Together these used 369 vCPU-hours."]}}